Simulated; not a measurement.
{"formula": "La3Rh3Sn", "space_group": "Cmcm", "property": "electric field gradients and quadrupole couplings", "method": {"name": "r²SCAN", "program": "dft", "known_error": "In our tests on 74 crystals, 83 quadrupole couplings of various elements lay typically 10% from the measured ones, and within 25% four times in five, though small ones can be far off."}, "notes": ["The gradients are for atoms at rest. Vzz is the tensor's principal value of largest size. A coupling is the size of eQVzz/h, for the isotope's tabulated quadrupole moment Q (Stone, IAEA, INDC(NDS)-0833, 2021). A site's number counts its element's sites in the structure's order.", "Spin–orbit coupling is left out, which can move the gradients at and beside Sn. In our tests it moved some heavy elements' by next to nothing, and Bi's in Bi₂Se₃ by over half."], "caution": "Some of these results are doubtful; see the notes after them.", "values": {"sites": {"La1": {"Vzz_1e21_V_per_m2": 14.4, "asymmetry": 0.33, "Vzz_axis": "along b (towards a neighbouring Rh)", "isotope": "139La", "quadrupole_coupling_size_MHz": 71.8, "highest_NQR_line_MHz": 15.2}, "La2": {"Vzz_1e21_V_per_m2": 11.6, "asymmetry": 0.19, "Vzz_axis": "at 44° to its shortest bond (to Rh)", "isotope": "139La", "quadrupole_coupling_size_MHz": 57.9, "highest_NQR_line_MHz": 12.4}, "Rh1": {"Vzz_1e21_V_per_m2": -8.4, "asymmetry": 0.32}, "Rh2": {"Vzz_1e21_V_per_m2": 11.9, "asymmetry": 0.01}, "Sn": {"Vzz_1e21_V_per_m2": 5.32, "asymmetry": 0.01}}}, "structure": {"cell": {"a": 4.567, "b": 10.435, "c": 13.839}, "sites": [["La", "4c", 0, 0.0127, 0.25], ["La", "8f", 0, 0.2973, 0.1032], ["Rh", "4c", 0, 0.7468, 0.25], ["Rh", "8f", 0, 0.4132, 0.5899], ["Sn", "4a", 0, 0, 0]], "relaxed_in": "r²SCAN", "starting_structure": "a calculated one from the Alexandria database"}, "ground_state": {"method": "r²SCAN", "program": "dft", "energy_above_hull_meV_per_atom": 69, "magnetic_order": "none"}, "notes_on_the_results": {"notes": ["At Rh1, Rh2 and Sn, a coarser mesh of k-points may change the gradient by up to a quarter, or by 0.04 × 10²¹ V/m² where it is small."]}, "run_times": {"this_property": ["r²SCAN single point with electric field gradients, 2 runs (14 atoms): 15 s (288 k-points) and 23 s (648 k-points) on 16 vCPUs (AMD EPYC)."]}}